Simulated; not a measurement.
{"material": "Cr(110) on WO₂(111) (tugarinovite structure)", "family": "metal films on metallic oxides", "design": {"metal": "Cr(110)", "substrate": "WO2(111)"}, "interface": "Cr(110) on WO₂(111) (tugarinovite structure)", "metal_structure": "bcc", "model": "A clean film on a clean face, at 0 K. It is strained to a common cell with at least six of its atoms to a layer, and never to a smaller one or a multiple of that, even where the two lattices match, so it usually meets the face at many different sites. The work of adhesion is the work to part them, or twice the metal's surface energy if that is less. The contact angle follows from it by the Young–Dupré equation.", "method": "r²SCAN+rVV10 with PAW at 450 eV, in our DFT code. The learned potential PET-MAD searched for the face's reconstruction and the film's placing, and DFT relaxed the lowest that it found, with the ceramic's lower half held and the film's outer layers rigid. There is no dipole correction. Each material's crystal and surface energy, and an insulator's band edges, were calculated once beforehand, and aren't among this design's timed runs.", "check_against_measurements": {"summary": "No measurement of wetting was found for these crystals, so the values are unchecked. On insulating oxides and halides, the same method's changes were 0.73 J/m² off, against 0.84 for predicting none.", "properties": {}}, "known_limit": "There is no Hubbard U, and no spin unless the metal is a magnet, so the oxide's metal ions at the cut face may be poorly described.", "warnings": ["To fit the cell, the film is strained by over 7% in one direction, far more than a thick film would hold. The work to part is that strained film's, while the metal's surface energy, which sets the contact angle and caps the work of adhesion, is the unstrained one.", "This method makes chromium far too magnetic, with 2.4 to 2.8 μB inside test films and a lattice constant of 2.945 Å in our DFT code, and 2.7 μB and 2.950 Å for the crystal in VASP, against a measured 0.62 μB and 2.884 Å (as quoted by Harris-Lee et al. 2021, arXiv:2103.02532). Held nonmagnetic, in cells of other strains, its surface energy was a quarter higher, and its work to part about 0.1 J/m² higher on three oxides and 1.0 higher on one nitride. So its values needn't be real chromium's.", "The pair was screened for reactions by a potential with no spin, which can miss this metal's."], "work_of_adhesion_J_per_m2": 2.59, "work_to_part_J_per_m2": 2.59, "work_to_part_before_sides_relax_J_per_m2": 3.56, "work_to_part_by_PET_MAD_J_per_m2": 2.8, "given_back_as_sides_relax_J_per_m2": {"film": 0.1, "ceramic": 0.87}, "contact_angle_degrees": 100, "metal_surface_energy_J_per_m2": 3.13, "ceramic_surface_energy_mean_of_both_faces_J_per_m2": 2.12, "first_layer_above_highest_ceramic_atom_angstrom": 1.49, "first_layer_to_nearest_ceramic_atom": {"Cr–O": {"least_angstrom": 1.95, "mean_angstrom": 2.26, "film_atoms": 18, "film_atoms_near_the_least": 14, "near_means_within_angstrom": 0.35}, "Cr–W": {"least_angstrom": 2.64, "mean_angstrom": 2.88, "film_atoms": 18, "film_atoms_near_the_least": 12, "near_means_within_angstrom": 0.35}}, "in_the_top_angstrom_of_a_cell_of_the_bare_face": "4 O and 4 W", "area_angstrom2": 109.7, "film_principal_strains": [0.0755, -0.0763], "angle_as_laid_between_film_shortest_in_plane_bond_and_face_shortest_repeat_degrees": 17.7, "k_mesh": [4, 2, 1], "crystals": ["WO₂ is indexed in P21/c, with a = 5.550 Å, b = 4.898 Å, c = 5.660 Å, β = 120.7°, as DFT relaxed it. It started from the Crystallography Open Database's entry 1548686, which PET-MAD relaxed first."], "structure_relaxed_by_PET_MAD": {"cell_angstrom": [[4.809, -5.628, 0.0], [9.87, 11.256, 0.0], [0.0, 0.0, 27.091]], "elements": ["O", "O", "O", "O", "O", "O", "O", "O", "W", "W", "W", "W", "W", "W", "W", "W", "O", "O", "O", "O", "O", "O", "O", "O", "O", "O", "O", "O", "O", "O", "O", "O", "W", "W", "W", "W", "W", "W", "W", "W", "O", "O", "O", "O", "O", "O", "O", "O", "O", "O", "O", "O", "O", "O", "O", "O", "W", "W", "W", "W", "W", "W", "W", "W", "O", "O", "O", "O", "O", "O", "O", "O", "O", "O", "O", "O", "O", "O", "O", "O", "W", "W", "W", "W", "W", "W", "W", "W", "O", "O", "O", "O", "O", "O", "O", "O", "Cr", "Cr", "Cr", "Cr", "Cr", "Cr", "Cr", "Cr", "Cr", "Cr", "Cr", "Cr", "Cr", "Cr", "Cr", "Cr", "Cr", "Cr", "Cr", "Cr", "Cr", "Cr", "Cr", "Cr", "Cr", "Cr", "Cr", "Cr", "Cr", "Cr", "Cr", "Cr", "Cr", "Cr", "Cr", "Cr", "Cr", "Cr", "Cr", "Cr", "Cr", "Cr", "Cr", "Cr", "Cr", "Cr", "Cr", "Cr", "Cr", "Cr", "Cr", "Cr", "Cr", "Cr", "Cr", "Cr", "Cr", "Cr", "Cr", "Cr", "Cr", "Cr", "Cr", "Cr", "Cr", "Cr", "Cr", "Cr", "Cr", "Cr", "Cr", "Cr"], "positions_angstrom": [[8.43, -0.699, 5.549], [13.365, 4.929, 5.549], [3.389, -3.56, 5.564], [8.324, 2.068, 5.564], [3.521, 2.127, 5.54], [8.456, 7.755, 5.54], [3.635, -0.738, 5.5], [8.57, 4.89, 5.5], [7.28, 0.528, 6.347], [12.216, 6.156, 6.347], [4.581, -2.33, 6.296], [9.516, 3.298, 6.296], [4.653, 3.402, 6.317], [9.588, 9.03, 6.317], [2.529, 0.549, 6.277], [7.464, 6.177, 6.277], [5.902, 1.89, 6.783], [10.837, 7.518, 6.783], [6.012, -0.975, 6.818], [10.948, 4.653, 6.818], [1.217, -0.932, 6.73], [6.152, 4.696, 6.73], [5.84, -3.805, 6.776], [10.775, 1.823, 6.776], [3.616, -1.861, 7.881], [8.551, 3.767, 7.881], [3.498, 0.993, 7.881], [8.433, 6.621, 7.881], [8.269, 0.96, 7.936], [13.204, 6.588, 7.936], [3.657, 3.821, 7.915], [8.592, 9.449, 7.915], [2.306, -0.548, 8.442], [7.242, 5.08, 8.442], [4.844, 2.312, 8.478], [9.779, 7.94, 8.478], [4.74, -3.424, 8.479], [9.675, 2.204, 8.479], [7.073, -0.562, 8.521], [12.008, 5.066, 8.521], [1.027, 0.608, 9.221], [5.963, 6.236, 9.221], [6.224, 3.53, 9.251], [11.159, 9.157, 9.251], [5.995, -2.226, 9.259], [10.931, 3.401, 9.259], [5.734, 0.668, 9.335], [10.669, 6.296, 9.335], [3.762, 2.292, 10.225], [8.697, 7.92, 10.225], [8.185, -0.528, 10.245], [13.12, 5.1, 10.245], [3.293, -0.57, 10.253], [8.228, 5.058, 10.253], [3.684, -3.377, 10.245], [8.619, 2.251, 10.245], [7.165, -2.153, 11.056], [12.101, 3.475, 11.056], [4.712, -5.004, 11.043], [9.648, 0.624, 11.043], [4.666, 0.627, 11.082], [9.602, 6.255, 11.082], [2.267, -2.188, 11.099], [7.202, 3.44, 11.099], [5.784, -0.912, 11.626], [10.719, 4.716, 11.626], [6.047, -3.73, 11.617], [10.982, 1.898, 11.617], [6.017, 1.922, 11.648], [10.952, 7.55, 11.648], [0.951, -0.911, 11.666], [5.886, 4.717, 11.665], [8.516, 0.99, 12.587], [13.451, 6.618, 12.587], [3.337, -1.802, 12.709], [8.272, 3.826, 12.709], [8.275, -1.756, 12.675], [13.21, 3.872, 12.675], [3.565, 1.006, 12.688], [8.5, 6.634, 12.688], [7.216, 2.189, 13.3], [12.151, 7.817, 13.3], [4.672, -0.531, 13.358], [9.607, 5.097, 13.358], [4.733, 5.126, 13.521], [9.668, 10.754, 13.521], [7.149, -3.26, 13.336], [12.084, 2.368, 13.336], [5.815, 3.499, 14.257], [10.75, 9.127, 14.257], [6.088, 0.698, 13.894], [11.023, 6.326, 13.894], [1.278, 0.828, 14.225], [6.213, 6.456, 14.225], [5.571, -2.251, 14.013], [10.507, 3.377, 14.013], [14.669, 7.549, 15.463], [17.466, 6.94, 15.71], [17.964, 11.324, 15.679], [20.072, 6.24, 15.688], [20.713, 10.666, 15.678], [21.312, 15.066, 15.688], [23.35, 10.063, 15.841], [23.924, 14.368, 15.596], [16.749, 2.754, 15.79], [13.029, 5.696, 15.679], [15.777, 5.038, 15.678], [16.377, 9.438, 15.688], [18.415, 4.435, 15.841], [18.989, 8.74, 15.596], [19.604, 13.177, 15.463], [21.684, 8.382, 15.79], [22.402, 12.568, 15.71], [25.007, 11.868, 15.688], [14.375, 5.384, 17.511], [17.09, 4.776, 17.623], [17.675, 9.127, 17.556], [19.792, 4.112, 17.589], [20.351, 8.523, 17.643], [20.95, 12.902, 17.544], [23.075, 7.864, 17.558], [23.65, 12.27, 17.595], [26.358, 11.648, 17.582], [18.14, 2.237, 17.558], [16.015, 7.274, 17.544], [21.422, 6.02, 17.582], [18.715, 6.642, 17.595], [19.31, 11.012, 17.511], [24.727, 9.74, 17.589], [22.025, 10.404, 17.623], [22.611, 14.755, 17.556], [15.416, 2.895, 17.643], [14.676, 7.572, 19.508], [17.375, 6.947, 19.508], [17.966, 11.324, 19.508], [20.075, 6.321, 19.508], [20.665, 10.699, 19.508], [21.256, 15.076, 19.508], [23.365, 10.073, 19.508], [23.956, 14.451, 19.508], [16.785, 2.569, 19.508], [13.03, 5.696, 19.508], [15.73, 5.071, 19.508], [16.321, 9.448, 19.508], [18.43, 4.445, 19.508], [19.02, 8.823, 19.508], [19.611, 13.2, 19.508], [21.72, 8.197, 19.508], [22.31, 12.575, 19.508], [25.01, 11.949, 19.508], [14.38, 5.383, 21.591], [17.08, 4.758, 21.591], [17.67, 9.135, 21.591], [19.779, 4.133, 21.591], [20.37, 8.51, 21.591], [20.961, 12.887, 21.591], [23.07, 7.885, 21.591], [23.66, 12.262, 21.591], [26.36, 11.637, 21.591], [18.134, 2.257, 21.591], [16.025, 7.259, 21.591], [21.424, 6.009, 21.591], [18.725, 6.634, 21.591], [19.316, 11.011, 21.591], [24.715, 9.761, 21.591], [22.015, 10.386, 21.591], [22.606, 14.763, 21.591], [15.435, 2.882, 21.591]]}, "structure_relaxed_by_DFT": {"cell_angstrom": [[4.809, -5.628, 0.0], [9.87, 11.256, 0.0], [0.0, 0.0, 27.091]], "elements": ["O", "O", "O", "O", "O", "O", "O", "O", "W", "W", "W", "W", "W", "W", "W", "W", "O", "O", "O", "O", "O", "O", "O", "O", "O", "O", "O", "O", "O", "O", "O", "O", "W", "W", "W", "W", "W", "W", "W", "W", "O", "O", "O", "O", "O", "O", "O", "O", "O", "O", "O", "O", "O", "O", "O", "O", "W", "W", "W", "W", "W", "W", "W", "W", "O", "O", "O", "O", "O", "O", "O", "O", "O", "O", "O", "O", "O", "O", "O", "O", "W", "W", "W", "W", "W", "W", "W", "W", "O", "O", "O", "O", "O", "O", "O", "O", "Cr", "Cr", "Cr", "Cr", "Cr", "Cr", "Cr", "Cr", "Cr", "Cr", "Cr", "Cr", "Cr", "Cr", "Cr", "Cr", "Cr", "Cr", "Cr", "Cr", "Cr", "Cr", "Cr", "Cr", "Cr", "Cr", "Cr", "Cr", "Cr", "Cr", "Cr", "Cr", "Cr", "Cr", "Cr", "Cr", "Cr", "Cr", "Cr", "Cr", "Cr", "Cr", "Cr", "Cr", "Cr", "Cr", "Cr", "Cr", "Cr", "Cr", "Cr", "Cr", "Cr", "Cr", "Cr", "Cr", "Cr", "Cr", "Cr", "Cr", "Cr", "Cr", "Cr", "Cr", "Cr", "Cr", "Cr", "Cr", "Cr", "Cr", "Cr", "Cr"], "positions_angstrom": [[8.43, -0.699, 5.549], [13.365, 4.929, 5.549], [3.389, -3.56, 5.564], [8.324, 2.068, 5.564], [3.521, 2.127, 5.54], [8.456, 7.755, 5.54], [3.635, -0.738, 5.5], [8.57, 4.89, 5.5], [7.28, 0.528, 6.347], [12.216, 6.156, 6.347], [4.581, -2.33, 6.296], [9.516, 3.298, 6.296], [4.653, 3.402, 6.317], [9.588, 9.03, 6.317], [2.529, 0.549, 6.277], [7.464, 6.177, 6.277], [5.902, 1.89, 6.783], [10.837, 7.518, 6.783], [6.012, -0.975, 6.818], [10.948, 4.653, 6.818], [1.217, -0.932, 6.73], [6.152, 4.696, 6.73], [5.84, -3.805, 6.776], [10.775, 1.823, 6.776], [3.616, -1.861, 7.881], [8.551, 3.767, 7.881], [3.498, 0.993, 7.881], [8.433, 6.621, 7.881], [8.269, 0.96, 7.936], [13.204, 6.588, 7.936], [3.657, 3.821, 7.915], [8.592, 9.449, 7.915], [2.306, -0.548, 8.442], [7.242, 5.08, 8.442], [4.844, 2.312, 8.478], [9.779, 7.94, 8.478], [4.74, -3.424, 8.479], [9.675, 2.204, 8.479], [7.073, -0.562, 8.521], [12.008, 5.066, 8.521], [1.027, 0.608, 9.221], [5.963, 6.236, 9.221], [6.224, 3.53, 9.251], [11.159, 9.157, 9.251], [5.995, -2.226, 9.259], [10.931, 3.401, 9.259], [5.734, 0.668, 9.335], [10.669, 6.296, 9.335], [3.75, 2.274, 10.235], [8.685, 7.902, 10.235], [8.173, -0.558, 10.268], [13.108, 5.07, 10.268], [3.301, -0.577, 10.256], [8.237, 5.051, 10.256], [3.686, -3.399, 10.255], [8.622, 2.229, 10.255], [7.153, -2.194, 11.055], [12.088, 3.434, 11.055], [4.686, -5.03, 11.058], [9.622, 0.598, 11.058], [4.676, 0.619, 11.077], [9.611, 6.247, 11.077], [2.299, -2.213, 11.079], [7.234, 3.415, 11.079], [5.8, -0.926, 11.64], [10.735, 4.702, 11.64], [6.023, -3.746, 11.638], [10.958, 1.882, 11.638], [6.028, 1.915, 11.64], [10.963, 7.543, 11.64], [0.985, -0.927, 11.691], [5.92, 4.701, 11.691], [8.464, 0.976, 12.606], [13.4, 6.604, 12.606], [3.378, -1.825, 12.693], [8.314, 3.803, 12.693], [8.291, -1.786, 12.645], [13.227, 3.842, 12.645], [3.57, 1.012, 12.672], [8.505, 6.639, 12.672], [7.196, 2.22, 13.289], [12.131, 7.848, 13.289], [4.686, -0.516, 13.294], [9.621, 5.112, 13.294], [4.782, 5.112, 13.336], [9.717, 10.74, 13.336], [7.14, -3.275, 13.29], [12.075, 2.353, 13.29], [5.861, 3.585, 14.25], [10.796, 9.213, 14.25], [6.031, 0.752, 13.92], [10.967, 6.38, 13.92], [1.218, 0.811, 14.172], [6.154, 6.439, 14.172], [5.64, -2.186, 14.009], [10.575, 3.442, 14.009], [14.659, 7.652, 15.434], [17.365, 6.974, 15.785], [17.935, 11.439, 15.747], [20.06, 6.338, 15.762], [20.66, 10.745, 15.736], [21.244, 15.205, 15.763], [23.351, 10.154, 15.911], [23.898, 14.487, 15.623], [16.746, 2.776, 15.863], [13.0, 5.811, 15.747], [15.725, 5.117, 15.736], [16.309, 9.577, 15.763], [18.416, 4.526, 15.911], [18.962, 8.859, 15.623], [19.594, 13.28, 15.434], [21.681, 8.404, 15.863], [22.3, 12.602, 15.785], [24.996, 11.966, 15.762], [14.345, 5.474, 17.79], [17.041, 4.859, 17.877], [17.646, 9.204, 17.825], [19.762, 4.222, 17.868], [20.327, 8.609, 17.856], [20.913, 12.954, 17.802], [23.051, 7.974, 17.838], [23.629, 12.369, 17.85], [26.335, 11.729, 17.849], [18.116, 2.346, 17.838], [15.978, 7.326, 17.802], [21.4, 6.101, 17.849], [18.693, 6.741, 17.85], [19.28, 11.102, 17.79], [24.698, 9.85, 17.868], [21.976, 10.487, 17.877], [22.581, 14.832, 17.825], [15.392, 2.981, 17.856], [14.646, 7.661, 19.929], [17.345, 7.036, 19.929], [17.936, 11.413, 19.929], [20.045, 6.411, 19.929], [20.636, 10.788, 19.929], [21.226, 15.165, 19.929], [23.335, 10.163, 19.929], [23.926, 14.54, 19.929], [16.755, 2.659, 19.929], [13.001, 5.785, 19.929], [15.7, 5.16, 19.929], [16.291, 9.537, 19.929], [18.4, 4.535, 19.929], [18.99, 8.912, 19.929], [19.581, 13.289, 19.929], [21.69, 8.287, 19.929], [22.281, 12.664, 19.929], [24.98, 12.039, 19.929], [14.35, 5.473, 22.012], [17.05, 4.847, 22.012], [17.641, 9.225, 22.012], [19.75, 4.222, 22.012], [20.34, 8.599, 22.012], [20.931, 12.976, 22.012], [23.04, 7.974, 22.012], [23.63, 12.351, 22.012], [26.33, 11.726, 22.012], [18.104, 2.346, 22.012], [15.996, 7.349, 22.012], [21.395, 6.098, 22.012], [18.695, 6.723, 22.012], [19.286, 11.101, 22.012], [24.685, 9.85, 22.012], [21.985, 10.475, 22.012], [22.576, 14.852, 22.012], [15.405, 2.971, 22.012]]}, "notes_on_the_results": {"warnings": ["The ceramic's top, from which the height is taken, is at its highest O, and 0.23 Å above the bare face's. Of the atoms in its outer 1 Å, 4 of 8 O have risen by 0.21 to 0.26 Å and 2 of 8 W have risen by 0.14 Å. The rest have kept their heights within 0.1 Å."]}, "run_times": ["search of a film's placings with PET-MAD (168 atoms): 165 s on 16 vCPUs (AMD EPYC).", "r²SCAN+rVV10 relaxation of a slab in our DFT code (168 atoms): 1,467 s on 60 vCPUs (Intel Xeon).", "r²SCAN+rVV10 relaxation of a slab in our DFT code, 7 runs (72 to 96 atoms): 106 to 2,060 s each on 16 vCPUs (AMD EPYC, Intel Xeon)."]}